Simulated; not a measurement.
{"formula": "ScCu2Ga2", "space_group": "P4/nmm", "property": "plasma frequency and Fermi velocity", "method": {"name": "r²SCAN", "program": "The DFT code and BoltzTraP2 26.3.1", "known_error": "In our tests on 28 metals, its plasma frequencies missed the measured ones by 13% in the median and were mostly too high, most of all in the magnets Fe and FeSn, at 1.7 and 2.6 times the measured."}, "notes": ["BoltzTraP2 interpolated the bands from 845 irreducible k-points. The sums over the Fermi surface are at 300 K, without spin–orbit coupling. The plasma frequency is Drude's, unscreened. All electrons are taken to have one mean free path λ, which isn't calculated. Correlations that make electrons heavier are left out."], "structure": {"origin_choice": 2, "cell": {"a": 3.877, "c": 10.401}, "sites": [["Sc", "2c", 0.25, 0.25, 0.2509], ["Cu", "2a", 0.75, 0.25, 0], ["Cu", "2c", 0.25, 0.25, 0.6406], ["Ga", "2b", 0.75, 0.25, 0.5], ["Ga", "2c", 0.25, 0.25, 0.8621]], "relaxed_in": "r²SCAN", "starting_structure": "a calculated one from the Alexandria database"}, "values": {"plasma_frequency_eV": 5.86, "rms_fermi_velocity_1e5_m_per_s": 6.6, "resistivity_times_mean_free_path_1e-16_ohm_m2": 9.83, "lowest_plasma_frequency_eV": 5.37, "highest_plasma_frequency_eV": 6.1, "resistivity_times_mean_free_path_along_best_axis_1e-16_ohm_m2": 8.87, "resistivity_times_mean_free_path_along_worst_axis_1e-16_ohm_m2": 12.6}, "ground_state": {"method": "r²SCAN", "program": "dft", "energy_above_hull_meV_per_atom": 53, "magnetic_order": "none"}, "notes_on_the_results": {"notes": ["The plasma frequency is 6.10 eV in the ab plane and 5.37 along c, with a root mean square of 5.86. On their own k-mesh, these sums have 0.47 states per eV and atom at the Fermi level.", "The resistivity times λ is 8.87 × 10⁻¹⁶ Ω m² in the ab plane and 12.6 along c, with a harmonic mean of 9.83.", "The remaining notes are on the crystal's structure and ground state.", "Another structure of this formula, one from Alexandria in space group Immm, lies 16 meV per atom below the crystal."]}, "run_times": {"this_property": ["r²SCAN single point with band energies (10 atoms, 294 k-points, bands at 56 k-points): 22 s on 4 vCPUs (Intel Xeon).", "r²SCAN single point with band energies, 6 runs (10 atoms, 294 k-points): from 8 s (bands at 320 k-points) to 17 s (bands at 315 k-points) on 16 vCPUs, summing to 80 s.", "BoltzTraP2, band interpolation and Boltzmann transport, 4 runs (10 atoms, 7 bands): from 6 s (56 irreducible k-points) to 12 s (845 irreducible k-points) on 4 vCPUs (Intel Xeon), summing to 35 s.", "Together these used 25 vCPU-minutes."]}}